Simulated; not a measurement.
{"material": "Si₀.₂₈₁₂₅Ge₀.₇₁₈₇₅/Ge on Ge(110)", "family": "junctions of silicon, germanium and tin", "design": {"substrate": "Ge", "face": "110", "first": "Si0.28125Ge0.71875", "second": "Ge"}, "junction": "Si₀.₂₈₁₂₅Ge₀.₇₁₈₇₅/Ge on Ge(110)", "substrate": "Ge", "face": "110", "method": "VASP. Each layer is strained to the substrate's lattice and relaxed in r²SCAN+rVV10. Its band edges are HSE06's, plus the shift that spin–orbit coupling gives the valence edge in r²SCAN. A superlattice of the two, relaxed in r²SCAN, lines them up. An alloy's conduction edge is the centre of its lowest unfolded valley. Its valence edge comes from the centre of its cell's three top levels, split again by the standard three-band formula, with its parents' calculated splitting under this strain and the cell's own strength of spin–orbit coupling.", "check_against_measurements": {"summary": "Against 19 measured junctions on (001), the barrier for holes missed by 0.10 eV on average, which passed narrowly. Most were measured by only one laboratory each, 17 have pure silicon as one side, and only three differ in tin, by up to 10%. The four barriers for electrons all join silicon to alloys with at most 35% germanium, so those in germanium-rich or tin alloys are unchecked, as are junctions of germanium with its tin alloys, the (110) face and the gaps.", "properties": {"barrier for holes": {"bar": "met", "least_change_taken_as_resolved": "0.2 eV"}, "barrier for electrons": {"bar": "missed, with only four measured junctions against the six needed, though those were 0.05 eV off on average", "least_change_taken_as_resolved": "0.2 eV"}}}, "limits": "The atoms are at rest and the interfaces abrupt. Each layer is taken as coherent and uniform, whether or not it could be grown so. This method's gaps are mostly too small, by up to about 0.3 eV in cubic III–V compounds, 0.5 in cubic II–VI ones and 0.9 in ZnO, so it can close a narrow gap that is really open. Against the centre of the top levels in cells of 256 atoms, in r²SCAN without spin–orbit coupling, an alloy's valence edge was mostly within 0.04 eV, but up to 0.12 too low in alloys of very unlike anions, whose highest, partly localised level lay up to 0.18 above it. The small cell also mixes the valleys, so the conduction edge can lie 0.3 eV above the cell's lowest level, and is then uncertain by about 0.1.", "definition": "A barrier is the step in energy that a carrier meets in passing from the first layer into the second, as the mean of the superlattice's two interfaces. For electrons it is the second layer's conduction edge less the first's, and for holes the first layer's valence edge less the second's.", "barriers_eV": {"HSE06": {"electrons": 0.027, "holes": -0.138}, "HSE06 with spin–orbit coupling": {"electrons": 0.027, "holes": -0.189}}, "alignment_as_calculated": "of type II, with electrons in the first layer and holes in the second, whose edges lie 0.69 eV apart, though its smaller barrier is near enough to zero for the method's error to change the type", "first_layer": {"material": "Si0.28125Ge0.71875", "cell": "one special quasirandom structure of 32 atoms", "unstrained_a_by_Vegards_law_A": 5.589, "mean_strain_in_plane_percent": 1.09, "strain_along_growth_axis_percent": -0.62, "mean_tensile_stress_in_plane_GPa": 2.2, "mean_bond_lengths_A": {"Ge–Ge": 2.456, "Si–Ge": 2.414, "Si–Si": 2.381}, "band_gap_eV": {"HSE06": 0.923, "HSE06 with spin–orbit coupling": 0.878}, "HSE06_valleys_above_conduction_edge_eV": {"L": [0.0, 0.01, 0.16, 0.17], "Δ": [0.04, 0.03, 0.06], "X": [0.18, 0.14, 0.12], "Γ": [0.58]}, "splitting_of_top_two_valence_bands_from_its_parents_under_this_strain_eV": 0.1, "small_cells_own_highest_level_above_the_valence_edge_eV": 0.014, "structure_before_relaxing": {"cell_A": [[7.99, 0.0, 0.0], [0.0, 11.3, 0.0], [0.0, 0.0, 7.853]], "symbols": ["Si", "Si", "Si", "Ge", "Ge", "Si", "Ge", "Ge", "Ge", "Si", "Ge", "Ge", "Ge", "Ge", "Ge", "Ge", "Ge", "Ge", "Ge", "Si", "Si", "Ge", "Ge", "Ge", "Ge", "Ge", "Ge", "Si", "Ge", "Ge", "Ge", "Si"], "positions_A": [[0.0, 0.0, 0.982], [0.0, 1.412, 2.945], [1.998, 2.825, 2.945], [1.998, 4.238, 0.982], [0.0, 0.0, 4.908], [0.0, 1.412, 6.871], [1.998, 2.825, 6.871], [1.998, 4.238, 4.908], [0.0, 5.65, 0.982], [0.0, 7.062, 2.945], [1.998, 8.475, 2.945], [1.998, 9.888, 0.982], [0.0, 5.65, 4.908], [0.0, 7.062, 6.871], [1.998, 8.475, 6.871], [1.998, 9.888, 4.908], [3.995, 0.0, 0.982], [3.995, 1.412, 2.945], [5.993, 2.825, 2.945], [5.993, 4.238, 0.982], [3.995, 0.0, 4.908], [3.995, 1.412, 6.871], [5.993, 2.825, 6.871], [5.993, 4.238, 4.908], [3.995, 5.65, 0.982], [3.995, 7.062, 2.945], [5.993, 8.475, 2.945], [5.993, 9.888, 0.982], [3.995, 5.65, 4.908], [3.995, 7.062, 6.871], [5.993, 8.475, 6.871], [5.993, 9.888, 4.908]]}, "structure_after_relaxing": {"cell_A": [[7.99, 0.0, 0.0], [0.0, 11.3, 0.0], [0.0, 0.0, 7.855]], "symbols": ["Si", "Si", "Si", "Ge", "Ge", "Si", "Ge", "Ge", "Ge", "Si", "Ge", "Ge", "Ge", "Ge", "Ge", "Ge", "Ge", "Ge", "Ge", "Si", "Si", "Ge", "Ge", "Ge", "Ge", "Ge", "Ge", "Si", "Ge", "Ge", "Ge", "Si"], "positions_A": [[-0.023, 0.023, 0.986], [0.013, 1.413, 2.918], [1.969, 2.776, 2.944], [1.988, 4.209, 1.011], [-0.027, 0.028, 4.905], [-0.011, 1.39, 6.901], [1.967, 2.777, 6.874], [1.979, 4.208, 4.879], [-0.03, 5.645, 1.012], [-0.012, 7.08, 2.945], [1.967, 8.457, 2.94], [1.959, 9.921, 0.986], [-0.002, 5.668, 4.879], [-0.009, 7.078, 6.873], [1.994, 8.481, 6.877], [2.015, 9.92, 4.904], [4.019, -0.029, 0.992], [3.978, 1.414, 2.967], [6.02, 2.808, 2.919], [6.001, 4.23, 0.987], [4.023, -0.019, 4.899], [4.009, 1.388, 6.851], [6.026, 2.813, 6.901], [6.009, 4.232, 4.905], [4.023, 5.607, 0.986], [4.008, 7.079, 2.936], [6.025, 8.51, 2.946], [6.03, 9.927, 0.992], [3.995, 5.632, 4.905], [4.005, 7.074, 6.882], [5.997, 8.536, 6.873], [5.979, 9.928, 4.899]]}}, "second_layer": {"material": "Ge", "cell": "four atoms", "unstrained_a_by_Vegards_law_A": 5.65, "mean_strain_in_plane_percent": 0.0, "strain_along_growth_axis_percent": -0.0, "mean_tensile_stress_in_plane_GPa": -0.1, "mean_bond_lengths_A": {"Ge–Ge": 2.447}, "band_gap_eV": {"HSE06": 0.812, "HSE06 with spin–orbit coupling": 0.716}, "HSE06_valleys_above_conduction_edge_eV": {"L": [-0.0, -0.0, 0.0, 0.0], "Γ": [0.09], "Δ": [0.24, 0.24, 0.24], "X": [0.44, 0.44, 0.44]}, "r2SCAN_splitting_of_top_two_valence_bands_eV": 0.0, "structure_before_relaxing": {"cell_A": [[3.995, 0.0, 0.0], [0.0, 5.65, 0.0], [0.0, 0.0, 3.995]], "symbols": ["Ge", "Ge", "Ge", "Ge"], "positions_A": [[0.0, 0.0, 0.999], [0.0, 1.412, 2.996], [1.998, 2.825, 2.996], [1.998, 4.238, 0.999]]}, "structure_after_relaxing": {"cell_A": [[3.995, 0.0, 0.0], [0.0, 5.65, 0.0], [0.0, 0.0, 3.995]], "symbols": ["Ge", "Ge", "Ge", "Ge"], "positions_A": [[0.0, 0.0, 0.999], [0.0, 1.412, 2.996], [1.998, 2.825, 2.996], [1.998, 4.238, 0.999]]}}, "superlattice_before_relaxing": {"cell_A": [[7.99, 0.0, 0.0], [0.0, 11.3, 0.0], [0.0, 0.0, 31.69]], "symbols": ["Si", "Si", "Si", "Ge", "Ge", "Si", "Ge", "Ge", "Ge", "Si", "Ge", "Ge", "Ge", "Ge", "Ge", "Ge", "Ge", "Ge", "Ge", "Si", "Si", "Ge", "Ge", "Ge", "Ge", "Ge", "Ge", "Si", "Ge", "Ge", "Ge", "Si", "Si", "Si", "Si", "Ge", "Ge", "Si", "Ge", "Ge", "Ge", "Si", "Ge", "Ge", "Ge", "Ge", "Ge", "Ge", "Ge", "Ge", "Ge", "Si", "Si", "Ge", "Ge", "Ge", "Ge", "Ge", "Ge", "Si", "Ge", "Ge", "Ge", "Si", "Ge", "Ge", "Ge", "Ge", "Ge", "Ge", "Ge", "Ge", "Ge", "Ge", "Ge", "Ge", "Ge", "Ge", "Ge", "Ge", "Ge", "Ge", "Ge", "Ge", "Ge", "Ge", "Ge", "Ge", "Ge", "Ge", "Ge", "Ge", "Ge", "Ge", "Ge", "Ge", "Ge", "Ge", "Ge", "Ge", "Ge", "Ge", "Ge", "Ge", "Ge", "Ge", "Ge", "Ge", "Ge", "Ge", "Ge", "Ge", "Ge", "Ge", "Ge", "Ge", "Ge", "Ge", "Ge", "Ge", "Ge", "Ge", "Ge", "Ge", "Ge", "Ge", "Ge", "Ge"], "positions_A": [[7.967, 0.023, 0.986], [0.013, 1.413, 2.918], [1.969, 2.776, 2.944], [1.988, 4.209, 1.011], [7.963, 0.028, 4.905], [7.979, 1.39, 6.901], [1.967, 2.777, 6.874], [1.979, 4.208, 4.879], [7.961, 5.645, 1.012], [7.978, 7.08, 2.945], [1.967, 8.457, 2.94], [1.959, 9.921, 0.986], [7.989, 5.668, 4.879], [7.981, 7.078, 6.873], [1.994, 8.481, 6.877], [2.015, 9.92, 4.904], [4.019, 11.271, 0.992], [3.978, 1.414, 2.967], [6.02, 2.808, 2.919], [6.001, 4.23, 0.987], [4.023, 11.281, 4.899], [4.009, 1.388, 6.851], [6.026, 2.813, 6.901], [6.009, 4.232, 4.905], [4.023, 5.607, 0.986], [4.008, 7.079, 2.936], [6.025, 8.51, 2.946], [6.03, 9.927, 0.992], [3.995, 5.632, 4.905], [4.005, 7.074, 6.882], [5.997, 8.536, 6.873], [5.979, 9.928, 4.899], [7.967, 0.023, 8.841], [0.013, 1.413, 10.773], [1.969, 2.776, 10.799], [1.988, 4.209, 8.866], [7.963, 0.028, 12.76], [7.979, 1.39, 14.756], [1.967, 2.777, 14.728], [1.979, 4.208, 12.734], [7.961, 5.645, 8.867], [7.978, 7.08, 10.8], [1.967, 8.457, 10.795], [1.959, 9.921, 8.841], [7.989, 5.668, 12.733], [7.981, 7.078, 14.727], [1.994, 8.481, 14.732], [2.015, 9.92, 12.759], [4.019, 11.271, 8.847], [3.978, 1.414, 10.822], [6.02, 2.808, 10.774], [6.001, 4.23, 8.842], [4.023, 11.281, 12.754], [4.009, 1.388, 14.706], [6.026, 2.813, 14.755], [6.009, 4.232, 12.76], [4.023, 5.607, 8.841], [4.008, 7.079, 10.791], [6.025, 8.51, 10.8], [6.03, 9.927, 8.846], [3.995, 5.632, 12.76], [4.005, 7.074, 14.737], [5.997, 8.536, 14.727], [5.979, 9.928, 12.754], [7.99, 0.0, 16.708], [7.99, 1.412, 18.706], [1.998, 2.825, 18.706], [1.998, 4.238, 16.708], [7.99, 0.0, 20.703], [7.99, 1.412, 22.701], [1.998, 2.825, 22.701], [1.998, 4.238, 20.703], [7.99, 0.0, 24.699], [7.99, 1.412, 26.696], [1.998, 2.825, 26.696], [1.998, 4.238, 24.699], [7.99, 0.0, 28.694], [7.99, 1.412, 30.691], [1.998, 2.825, 30.691], [1.998, 4.238, 28.694], [7.99, 5.65, 16.708], [7.99, 7.062, 18.706], [1.998, 8.475, 18.706], [1.998, 9.888, 16.708], [7.99, 5.65, 20.703], [7.99, 7.062, 22.701], [1.998, 8.475, 22.701], [1.998, 9.888, 20.703], [7.99, 5.65, 24.699], [7.99, 7.062, 26.696], [1.998, 8.475, 26.696], [1.998, 9.888, 24.699], [7.99, 5.65, 28.694], [7.99, 7.062, 30.691], [1.998, 8.475, 30.691], [1.998, 9.888, 28.694], [3.995, 0.0, 16.708], [3.995, 1.412, 18.706], [5.993, 2.825, 18.706], [5.993, 4.238, 16.708], [3.995, 0.0, 20.703], [3.995, 1.412, 22.701], [5.993, 2.825, 22.701], [5.993, 4.238, 20.703], [3.995, 0.0, 24.699], [3.995, 1.412, 26.696], [5.993, 2.825, 26.696], [5.993, 4.238, 24.699], [3.995, 0.0, 28.694], [3.995, 1.412, 30.691], [5.993, 2.825, 30.691], [5.993, 4.238, 28.694], [3.995, 5.65, 16.708], [3.995, 7.062, 18.706], [5.993, 8.475, 18.706], [5.993, 9.888, 16.708], [3.995, 5.65, 20.703], [3.995, 7.062, 22.701], [5.993, 8.475, 22.701], [5.993, 9.888, 20.703], [3.995, 5.65, 24.699], [3.995, 7.062, 26.696], [5.993, 8.475, 26.696], [5.993, 9.888, 24.699], [3.995, 5.65, 28.694], [3.995, 7.062, 30.691], [5.993, 8.475, 30.691], [5.993, 9.888, 28.694]]}, "superlattice_after_relaxing": {"cell_A": [[7.99, 0.0, 0.0], [0.0, 11.3, 0.0], [0.0, 0.0, 31.69]], "symbols": ["Si", "Si", "Si", "Ge", "Ge", "Si", "Ge", "Ge", "Ge", "Si", "Ge", "Ge", "Ge", "Ge", "Ge", "Ge", "Ge", "Ge", "Ge", "Si", "Si", "Ge", "Ge", "Ge", "Ge", "Ge", "Ge", "Si", "Ge", "Ge", "Ge", "Si", "Si", "Si", "Si", "Ge", "Ge", "Si", "Ge", "Ge", "Ge", "Si", "Ge", "Ge", "Ge", "Ge", "Ge", "Ge", "Ge", "Ge", "Ge", "Si", "Si", "Ge", "Ge", "Ge", "Ge", "Ge", "Ge", "Si", "Ge", "Ge", "Ge", "Si", "Ge", "Ge", "Ge", "Ge", "Ge", "Ge", "Ge", "Ge", "Ge", "Ge", "Ge", "Ge", "Ge", "Ge", "Ge", "Ge", "Ge", "Ge", "Ge", "Ge", "Ge", "Ge", "Ge", "Ge", "Ge", "Ge", "Ge", "Ge", "Ge", "Ge", "Ge", "Ge", "Ge", "Ge", "Ge", "Ge", "Ge", "Ge", "Ge", "Ge", "Ge", "Ge", "Ge", "Ge", "Ge", "Ge", "Ge", "Ge", "Ge", "Ge", "Ge", "Ge", "Ge", "Ge", "Ge", "Ge", "Ge", "Ge", "Ge", "Ge", "Ge", "Ge", "Ge", "Ge"], "positions_A": [[7.968, 0.002, 1.012], [0.013, 1.406, 2.922], [1.969, 2.766, 2.941], [1.989, 4.213, 1.022], [7.962, 0.025, 4.907], [7.98, 1.388, 6.897], [1.966, 2.773, 6.869], [1.978, 4.202, 4.873], [7.963, 5.641, 1.014], [7.977, 7.082, 2.941], [1.969, 8.454, 2.932], [1.961, 9.913, 0.971], [7.989, 5.665, 4.871], [7.981, 7.074, 6.867], [1.995, 8.478, 6.871], [2.015, 9.919, 4.897], [4.019, 11.268, 0.983], [3.979, 1.407, 2.964], [6.02, 2.801, 2.906], [6.0, 4.236, 0.982], [4.024, 11.277, 4.897], [4.009, 1.386, 6.847], [6.027, 2.809, 6.892], [6.011, 4.226, 4.894], [4.021, 5.608, 0.984], [4.01, 7.08, 2.933], [6.024, 8.509, 2.95], [6.029, 9.921, 0.996], [3.995, 5.625, 4.897], [4.006, 7.069, 6.875], [5.997, 8.532, 6.867], [5.98, 9.927, 4.899], [7.967, 0.019, 8.831], [0.013, 1.408, 10.756], [1.968, 2.768, 10.786], [1.989, 4.206, 8.859], [7.965, 0.027, 12.74], [7.988, 1.408, 14.715], [1.973, 2.787, 14.713], [1.979, 4.205, 12.714], [7.961, 5.641, 8.861], [7.977, 7.078, 10.792], [1.966, 8.453, 10.792], [1.96, 9.919, 8.836], [7.993, 5.667, 12.726], [7.988, 7.083, 14.718], [2.002, 8.486, 14.735], [2.013, 9.92, 12.755], [4.021, 11.268, 8.842], [3.979, 1.411, 10.817], [6.022, 2.804, 10.763], [6.002, 4.227, 8.833], [4.021, 11.274, 12.746], [4.0, 1.383, 14.696], [6.02, 2.792, 14.729], [6.011, 4.231, 12.75], [4.025, 5.604, 8.836], [4.01, 7.079, 10.786], [6.027, 8.51, 10.788], [6.031, 9.925, 8.836], [3.992, 5.622, 12.749], [3.998, 7.067, 14.722], [5.988, 8.508, 14.684], [5.98, 9.929, 12.738], [7.989, 0.023, 16.681], [7.991, 1.417, 18.699], [1.996, 2.834, 18.708], [1.996, 4.23, 16.698], [7.991, 0.003, 20.7], [7.989, 1.413, 22.704], [1.997, 2.827, 22.707], [1.997, 4.242, 20.71], [7.99, 0.006, 24.709], [7.99, 1.416, 26.714], [1.998, 2.832, 26.709], [1.996, 4.239, 24.706], [7.987, 0.001, 28.714], [7.98, 1.392, 30.734], [1.989, 2.812, 30.706], [1.997, 4.239, 28.713], [7.988, 5.653, 16.706], [7.992, 7.06, 18.709], [1.995, 8.478, 18.713], [1.995, 9.899, 16.724], [7.99, 5.654, 20.711], [7.99, 7.067, 22.708], [1.997, 8.479, 22.708], [1.997, 9.889, 20.71], [7.989, 5.653, 24.705], [7.991, 7.065, 26.703], [1.998, 8.48, 26.699], [1.997, 9.892, 24.703], [7.986, 5.653, 28.701], [7.982, 7.058, 30.702], [1.989, 8.471, 30.691], [1.998, 9.888, 28.698], [3.996, 0.004, 16.717], [3.994, 1.42, 18.71], [5.994, 2.83, 18.717], [5.995, 4.229, 16.714], [3.994, 0.003, 20.705], [3.995, 1.414, 22.705], [5.992, 2.828, 22.709], [5.992, 4.242, 20.713], [3.994, 0.004, 24.704], [3.994, 1.415, 26.702], [5.991, 2.828, 26.707], [5.993, 4.239, 24.708], [3.998, 0.007, 28.702], [4.005, 1.418, 30.701], [6.001, 2.845, 30.717], [5.992, 4.239, 28.705], [3.998, 5.646, 16.711], [3.994, 7.062, 18.708], [5.996, 8.476, 18.701], [5.995, 9.895, 16.705], [3.995, 5.656, 20.71], [3.995, 7.067, 22.708], [5.993, 8.481, 22.707], [5.992, 9.889, 20.702], [3.995, 5.652, 24.704], [3.993, 7.063, 26.701], [5.991, 8.476, 26.708], [5.993, 9.891, 24.709], [3.998, 5.66, 28.706], [4.003, 7.07, 30.708], [6.002, 8.505, 30.736], [5.991, 9.886, 28.711]]}, "run_times": ["r²SCAN+rVV10 relaxation of a strained layer in VASP, 2 runs (4 to 32 atoms): 65 to 1,341 s each on 16 vCPUs (AMD EPYC, Intel Xeon).", "r²SCAN and HSE06 levels of a strained layer in VASP, 2 runs (4 to 32 atoms): 246 to 2,249 s each on 16 vCPUs (AMD EPYC, Intel Xeon).", "r²SCAN levels of a strained layer, without and with spin–orbit coupling, in VASP, 2 runs (4 to 32 atoms): 62 to 663 s each on 16 vCPUs (Intel Xeon).", "r²SCAN relaxation of the superlattice in VASP (128 atoms): 2,068 s on 60 vCPUs (AMD EPYC)."]}